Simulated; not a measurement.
{"material": "amorphous SiO₂/largely crystalline HfO₂ with an oxide layer of 75% Ba and 25% Y", "family": "dipole layers between amorphous silica and largely crystalline hafnia", "design": {"dopant": "Ba", "codopant": "Y", "share": 25}, "added_cations_1e14_per_cm2": {"Ba": 5.44, "Y": 1.81}, "method": "Learned potentials made this structure. NEP89 quenched the two films, and PET-MAD relaxed them, and then, with every mass set to 25 u, melted the middle of the stack at 5000 K, held it at 3200 K for 4.5 ps, cooled it to 1400 K in 9 ps and then to 100 K, and relaxed it. r²SCAN at 500 eV (PAW, Γ point, dipole correction) then relaxed it for up to 12 steps, towards 0.12 eV/Å. Atoms tagged 0 stayed where the potentials put them, and those tagged 2 moved as one body. The undoped stacks' and crystalline oxides' values were calculated beforehand in the DFT code, with the same PAW files. A threshold shift is the vacuum step of a blank, which is the same stack with a layer of HfO₂, less this stack's.", "check_against_measurements": "This method missed its check: for six elements, differences between mean shifts were 0.32 V off, where 0.25 was allowed and predicting no change gives 0.44. That supports a large change's direction, and not its size. The other quantities are unchecked. No measured shift was compared for Ba. Measured with Y alone, in other stacks: −0.14 V for 0.1 nm of its oxide, and −0.22 V for 0.7 nm (Zheng et al., IEEE Transactions on Electron Devices, 2022).", "limits": "There is no silicon channel, gate metal or fixed charge, and the layer was put at the interface by hand. The potentials have no explicit long-range electrostatics. PET-MAD's energies favour large dipoles more than r²SCAN's do, so it probably exaggerates differences between layers. The slab's free faces can set its gap. The melt's height is fixed by an assumed volume for each oxide, which the added thickness mostly repeats.", "note": "This is one small glass. Its step scatters from glass to glass by 0.6 to 1.2 V, depending on the layer, so only the mean of many is a prediction. A state's shares are as the DFT code divides it among the atoms, and another division would give other shares.", "zero_of_the_shifts": "The blank only adds HfO₂ to HfO₂, which should shift nothing, yet its vacuum step lies 0.26 ± 0.05 V from that of the stack with no layer, for an unknown cause. So the zero of these shifts is unsure by about that much, and those from the blank were mostly more negative than the measured ones.", "threshold_shift_of_all_cells_V": {"mean": -1.22, "standard_error": 0.086, "cells": 128, "mean_from_the_stack_with_no_layer": -0.955}, "r2SCAN": {"vacuum_step_hafnia_less_silica_eV": 1.258, "slab_gap_eV": 2.946, "highest_filled_state_shares": {"Si": 0.0, "O": 0.96, "Hf": 0.04, "Ba": 0.0, "Y": 0.0}, "lowest_empty_state_shares": {"Si": 0.21, "O": 0.71, "Hf": 0.0, "Ba": 0.08, "Y": 0.0}, "threshold_shift_V": -3.175, "largest_force_left_eV_per_angstrom": 0.092, "dopants": {"Ba": {"effective_coordination_number": 5.44, "oxygen_bond_angstrom": 2.696, "share_of_its_oxygens_on_Si": 0.73, "share_of_its_oxygens_on_Hf": 0.42}, "Y": {"effective_coordination_number": 5.51, "oxygen_bond_angstrom": 2.245, "share_of_its_oxygens_on_Si": 0.3, "share_of_its_oxygens_on_Hf": 0.9}}, "Si_O_Si_bridges": 41, "oxygens_on_one_Si": 14, "O_O_bonds": 0}, "structure_from_the_learned_potentials": {"cell_angstrom": [10.5, 10.5, 30.0], "elements": "Si Si O O Si O Si O O O O O Si O O O Si O O O O Si O O Si O O O O O Si O O O O O O Si O O Si O O O Si O O O O O O Si O Si O O O Si O Si Si O Si Si Si Si Si O Si O Si O O O O Hf O Hf O O Hf O O Hf Hf Hf O Hf Hf O Hf O O O O O O O O Hf Hf O O O Hf Hf O Hf O O O O O Hf O O Hf Hf O O O Hf O O O O O Hf O O O Hf Hf O O O O Hf Hf Hf O O O O O O O Ba O Ba O Y O O Ba Ba O Y O Ba Ba", "tags": "11101100101010010100111100111001100011101110011100100000011110100000011022212222111112112111122221212221221222112112221111211121112221221121212111111111111111111", "positions_angstrom": [[3.376, 7.3, 15.474], [9.718, 3.9, 11.702], [9.53, 7.751, 10.165], [8.092, 8.083, 7.946], [0.183, 2.676, 9.215], [3.391, 8.871, 15.184], [3.524, 4.917, 7.972], [3.116, 3.634, 7.027], [1.084, 9.459, 9.919], [4.098, 6.416, 5.48], [4.384, 5.212, 12.117], [0.769, 2.7, 6.051], [10.351, 9.012, 10.909], [2.774, 8.664, 6.45], [2.64, 6.227, 7.613], [7.67, 1.484, 9.898], [5.498, 5.743, 6.112], [0.176, 3.824, 10.344], [1.29, 6.825, 5.524], [4.812, 10.078, 6.044], [6.799, 6.796, 10.92], [4.541, 4.234, 10.807], [9.682, 6.703, 15.218], [3.037, 0.58, 10.736], [6.309, 0.128, 6.238], [5.06, 5.32, 7.619], [5.408, 0.388, 11.861], [3.441, 8.399, 10.503], [3.487, 4.663, 9.604], [6.863, 2.955, 7.681], [2.055, 2.389, 7.007], [5.163, 1.703, 9.476], [4.199, 6.502, 14.285], [10.346, 6.828, 7.865], [1.585, 2.335, 8.565], [8.13, 5.674, 8.959], [3.793, 6.793, 16.964], [8.982, 1.178, 10.804], [4.154, 2.823, 11.481], [6.619, 6.899, 6.056], [0.514, 6.431, 16.034], [9.093, 10.097, 11.216], [6.556, 5.389, 13.782], [3.594, 10.123, 8.479], [2.75, 7.057, 6.219], [8.33, 4.685, 11.338], [6.035, 4.329, 10.186], [9.21, 2.312, 11.958], [6.418, 1.572, 5.479], [9.166, 7.465, 5.624], [10.47, 4.809, 12.744], [3.431, 10.082, 6.873], [10.021, 4.987, 6.114], [7.791, 7.989, 6.339], [2.642, 0.963, 6.509], [6.151, 4.342, 5.505], [6.517, 0.387, 7.823], [5.0, 5.199, 13.687], [0.329, 8.484, 12.336], [2.731, 9.697, 9.921], [4.483, 1.319, 10.954], [9.66, 3.036, 8.034], [7.261, 5.39, 10.343], [9.029, 7.041, 8.785], [10.364, 6.546, 6.254], [6.956, 3.012, 6.048], [6.589, 1.735, 8.708], [8.534, 3.008, 5.652], [9.867, 3.431, 6.459], [10.244, 1.275, 9.828], [4.958, 2.996, 15.824], [7.341, 9.453, 5.786], [5.997, 7.39, 24.515], [8.389, 9.139, 22.508], [3.189, 0.39, 24.463], [7.79, 9.262, 17.111], [5.668, 2.14, 22.704], [9.806, 0.386, 22.993], [5.996, 0.391, 24.515], [3.14, 9.141, 22.506], [3.077, 9.474, 20.41], [9.034, 3.559, 16.914], [1.722, 2.981, 18.084], [5.6, 3.788, 19.12], [10.384, 3.926, 18.404], [7.141, 9.139, 24.093], [1.239, 5.466, 19.249], [8.331, 2.06, 20.395], [4.555, 7.39, 22.988], [1.238, 8.771, 19.766], [5.644, 0.4, 19.117], [9.206, 9.015, 18.738], [3.935, 1.751, 16.104], [5.668, 5.639, 22.703], [3.139, 2.141, 22.506], [0.747, 0.387, 24.519], [3.139, 5.643, 22.506], [6.528, 2.536, 15.659], [8.437, 3.891, 24.467], [8.039, 5.532, 20.346], [1.893, 5.637, 24.093], [5.996, 3.891, 24.517], [0.418, 9.139, 22.705], [7.107, 8.198, 15.696], [7.142, 5.639, 24.094], [1.892, 2.138, 24.093], [9.588, 1.798, 18.693], [7.142, 2.139, 24.094], [0.747, 3.888, 24.521], [3.188, 3.89, 24.461], [7.039, 2.194, 18.696], [4.096, 7.768, 20.684], [8.389, 2.141, 22.509], [0.241, 0.047, 19.119], [4.579, 0.225, 20.895], [3.189, 7.39, 24.464], [9.805, 7.388, 22.994], [4.556, 3.891, 22.989], [8.937, 0.207, 16.229], [6.495, 0.276, 17.122], [6.695, 5.461, 18.697], [0.224, 7.132, 19.149], [0.417, 5.638, 22.707], [4.492, 3.846, 14.482], [4.179, 5.067, 19.51], [1.971, 0.743, 19.789], [0.416, 2.138, 22.708], [8.022, 1.866, 16.92], [6.908, 3.78, 20.702], [7.179, 0.303, 20.465], [0.749, 7.388, 24.518], [1.894, 9.137, 24.092], [9.805, 3.888, 22.994], [9.492, 7.323, 20.822], [8.438, 7.39, 24.468], [8.438, 0.388, 24.466], [4.459, 2.078, 18.92], [7.982, 8.888, 20.454], [4.556, 0.391, 22.99], [2.808, 1.276, 17.928], [5.667, 9.141, 22.703], [9.663, 0.392, 20.865], [8.389, 5.642, 22.508], [6.918, 7.203, 20.65], [4.914, 4.044, 17.072], [6.582, 8.894, 18.796], [9.23, 5.752, 18.654], [0.763, 9.533, 15.167], [1.208, 0.227, 17.317], [5.376, 10.287, 14.615], [0.59, 7.592, 17.193], [5.189, 7.109, 19.056], [1.816, 6.813, 15.054], [0.807, 4.993, 16.69], [8.512, 6.893, 13.007], [7.509, 5.531, 16.209], [9.523, 3.825, 20.473], [2.83, 4.907, 17.821], [3.922, 9.916, 18.517], [5.942, 8.948, 10.069], [1.998, 6.469, 12.127]]}, "structure_after_r2SCAN": {"cell_angstrom": [10.5, 10.5, 30.0], "elements": "Si Si O O Si O Si O O O O O Si O O O Si O O O O Si O O Si O O O O O Si O O O O O O Si O O Si O O O Si O O O O O O Si O Si O O O Si O Si Si O Si Si Si Si Si O Si O Si O O O O Hf O Hf O O Hf O O Hf Hf Hf O Hf Hf O Hf O O O O O O O O Hf Hf O O O Hf Hf O Hf O O O O O Hf O O Hf Hf O O O Hf O O O O O Hf O O O Hf Hf O O O O Hf Hf Hf O O O O O O O Ba O Ba O Y O O Ba Ba O Y O Ba Ba", "tags": "11101100101010010100111100111001100011101110011100100000011110100000011022212222111112112111122221212221221222112112221111211121112221221121212111111111111111111", "positions_angstrom": [[3.387, 7.518, 15.327], [9.688, 3.928, 11.71], [9.539, 7.776, 10.141], [8.092, 8.083, 7.946], [0.185, 2.694, 9.225], [3.388, 9.081, 15.016], [3.524, 4.917, 7.972], [3.116, 3.634, 7.027], [1.066, 9.516, 9.85], [4.098, 6.416, 5.48], [4.374, 5.316, 12.021], [0.769, 2.7, 6.051], [10.358, 9.048, 10.862], [2.774, 8.664, 6.45], [2.64, 6.227, 7.613], [7.659, 1.498, 9.895], [5.498, 5.743, 6.112], [0.15, 3.843, 10.345], [1.29, 6.825, 5.524], [4.812, 10.078, 6.044], [6.792, 6.841, 10.854], [4.539, 4.274, 10.786], [9.705, 6.894, 15.065], [3.015, 0.64, 10.702], [6.309, 0.128, 6.238], [5.06, 5.32, 7.619], [5.422, 0.43, 11.769], [3.411, 8.449, 10.52], [3.475, 4.653, 9.58], [6.863, 2.955, 7.681], [2.055, 2.389, 7.007], [5.14, 1.748, 9.422], [4.182, 6.703, 14.119], [10.346, 6.828, 7.865], [1.585, 2.335, 8.565], [8.13, 5.674, 8.959], [3.815, 7.01, 16.802], [8.966, 1.197, 10.808], [4.165, 2.862, 11.464], [6.619, 6.899, 6.056], [0.532, 6.651, 15.897], [9.08, 10.112, 11.188], [6.549, 5.576, 13.67], [3.594, 10.123, 8.479], [2.75, 7.057, 6.219], [8.308, 4.708, 11.334], [6.027, 4.359, 10.153], [9.181, 2.335, 11.956], [6.418, 1.572, 5.479], [9.166, 7.465, 5.624], [10.445, 4.814, 12.759], [3.431, 10.082, 6.873], [10.021, 4.987, 6.114], [7.791, 7.989, 6.339], [2.642, 0.963, 6.509], [6.151, 4.342, 5.505], [6.517, 0.387, 7.823], [4.996, 5.382, 13.589], [0.358, 8.545, 12.279], [2.709, 9.737, 9.92], [4.471, 1.368, 10.906], [9.66, 3.036, 8.034], [7.251, 5.414, 10.339], [9.029, 7.041, 8.785], [10.364, 6.546, 6.254], [6.956, 3.012, 6.048], [6.589, 1.735, 8.708], [8.534, 3.008, 5.652], [9.867, 3.431, 6.459], [10.231, 1.301, 9.837], [4.964, 3.21, 15.7], [7.341, 9.453, 5.786], [5.994, 7.626, 24.326], [8.386, 9.375, 22.319], [3.186, 0.625, 24.273], [7.782, 9.48, 16.94], [5.665, 2.376, 22.515], [9.803, 0.622, 22.804], [5.993, 0.626, 24.326], [3.136, 9.377, 22.316], [3.061, 9.693, 20.239], [9.039, 3.785, 16.724], [1.721, 3.218, 17.922], [5.597, 4.011, 18.99], [10.38, 4.148, 18.236], [7.137, 9.375, 23.903], [1.232, 5.703, 19.085], [8.323, 2.287, 20.217], [4.552, 7.626, 22.799], [1.224, 9.001, 19.586], [5.624, 0.63, 18.948], [9.202, 9.232, 18.545], [3.941, 1.966, 15.961], [5.665, 5.875, 22.514], [3.136, 2.377, 22.317], [0.744, 0.622, 24.329], [3.136, 5.879, 22.317], [6.528, 2.764, 15.501], [8.434, 4.126, 24.278], [8.038, 5.766, 20.179], [1.889, 5.873, 23.904], [5.993, 4.127, 24.328], [0.414, 9.374, 22.516], [7.12, 8.44, 15.489], [7.138, 5.875, 23.904], [1.889, 2.373, 23.904], [9.571, 2.016, 18.498], [7.138, 2.374, 23.904], [0.744, 4.124, 24.332], [3.184, 4.125, 24.272], [7.031, 2.44, 18.514], [4.078, 7.996, 20.482], [8.386, 2.377, 22.32], [0.231, 0.266, 18.947], [4.574, 0.441, 20.702], [3.186, 7.626, 24.275], [9.801, 7.623, 22.804], [4.552, 4.126, 22.8], [8.942, 0.41, 16.064], [6.51, 0.504, 16.946], [6.689, 5.675, 18.543], [0.215, 7.361, 18.982], [0.414, 5.873, 22.517], [4.461, 4.045, 14.362], [4.184, 5.292, 19.372], [1.952, 0.977, 19.62], [0.413, 2.374, 22.519], [8.042, 2.086, 16.766], [6.912, 4.006, 20.546], [7.176, 0.535, 20.267], [0.745, 7.623, 24.329], [1.89, 9.372, 23.903], [9.801, 4.123, 22.805], [9.479, 7.554, 20.634], [8.435, 7.626, 24.279], [8.435, 0.624, 24.277], [4.451, 2.313, 18.758], [7.975, 9.119, 20.281], [4.553, 0.627, 22.801], [2.793, 1.507, 17.787], [5.664, 9.376, 22.513], [9.653, 0.619, 20.672], [8.386, 5.878, 22.319], [6.91, 7.438, 20.472], [4.924, 4.27, 16.93], [6.573, 9.12, 18.612], [9.225, 5.994, 18.459], [0.755, 9.788, 15.032], [1.201, 0.472, 17.143], [5.361, 10.536, 14.56], [0.613, 7.83, 17.025], [5.197, 7.332, 18.887], [1.834, 7.014, 14.913], [0.823, 5.215, 16.536], [8.476, 7.077, 12.963], [7.513, 5.732, 16.124], [9.514, 4.056, 20.263], [2.832, 5.126, 17.704], [3.906, 10.154, 18.327], [5.889, 8.965, 10.057], [1.95, 6.484, 12.23]]}, "run_times": ["melt and quench of 2 cells with the learned potential PET-MAD, 64 runs (161 atoms): 1,936 to 6,638 s each on 4 vCPUs (AMD EPYC, Intel Xeon).", "r²SCAN relaxation, 128 runs (161 atoms): 107 to 960 s each on 16 vCPUs (AMD EPYC, Intel Xeon).", "HSE06 single point, 4 runs (161 atoms): 423 to 945 s each on 16 vCPUs (AMD EPYC, Intel Xeon)."]}